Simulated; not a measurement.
{"formula": "KAgZrSe3", "space_group": "Cmcm", "property": "effective masses", "method": {"name": "r²SCAN+rVV10 without spin–orbit coupling or phonons, as the bare bands' conductivity masses, averaged over each edge's carriers at 300 K", "program": "The DFT code and BoltzTraP2 26.3.1", "known_error": "In our tests against HSE06 with spin–orbit coupling, r²SCAN's mean masses were 8% off for the electrons of 12 semiconductors and 13% off for the holes of nine, which were mostly too light."}, "notes": ["A carrier's mass is the harmonic mean over directions.", "The distance to the next band is the least at one k-point, among the states within 0.1 eV of the edge.", "The remaining notes are on the crystal's structure and ground state.", "r²SCAN+rVV10 puts Cu's and Ag's filled d levels too high, so such a compound's gap is typically 0.6 to 1.1 eV too narrow, and can close."], "caution": "The crystal's structure or ground state is in some doubt; see the notes after the results.", "structure": {"cell": {"a": 3.96, "b": 14.469, "c": 10.455}, "sites": [["K", "4c", 0, 0.2508, 0.25], ["Ag", "4c", 0, 0.5471, 0.25], ["Zr", "4a", 0, 0, 0], ["Se", "4c", 0, 0.9302, 0.25], ["Se", "8f", 0, 0.3712, 0.5341]], "relaxed_in": "r²SCAN+rVV10", "starting_structure": "a calculated one, made by putting other elements into a structure from the Materials Project or the Crystallography Open Database and relaxing it with the learned potential PET-OMat"}, "values": {"electron_mass_mₑ": 0.71, "electron_masses_by_direction_mₑ": {"along a": 0.25, "along b": 6.0, "along c": 29}, "electron_density_of_states_mass_mₑ": 3.8, "effective_density_of_conduction_states_at_300_K_per_cm3": 1.9e+20, "conduction_bottom_at": "Γ", "distance_to_the_next_conduction_band_eV": 0.0, "hole_mass_mₑ": 0.46, "hole_masses_by_direction_mₑ": {"along a": 0.2, "along c": 0.66, "along b": 9.1}, "hole_density_of_states_mass_mₑ": 0.89, "effective_density_of_valence_states_at_300_K_per_cm3": 2.1e+19, "valence_top_at": "Γ", "distance_to_the_next_valence_band_eV": 0.29}, "ground_state": {"method": "r²SCAN+rVV10", "program": "dft", "energy_above_hull_meV_per_atom": 39, "magnetic_order": "none"}, "notes_on_the_results": {"notes": ["Two bands meet at the conduction bottom, to within 5 meV.", "The remaining notes are on the crystal's structure and ground state.", "The crystal lies 39 meV per atom above another structure of this formula, one from Alexandria in space group P2_1/m."]}, "run_times": {"this_property": ["r²SCAN+rVV10 single point with band energies, 6 runs (12 atoms, 96 k-points): from 11 s (bands at 48 k-points) to 46 s (bands at 320 k-points) on 16 vCPUs, summing to 2.4 min.", "BoltzTraP2, band interpolation and Boltzmann transport (12 atoms, 4 bands, 663 irreducible k-points): 15 s on 4 vCPUs (Intel Xeon).", "Together these used 40 vCPU-minutes."]}}